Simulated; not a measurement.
{"formula": "Cs2O", "space_group": "R-3m", "property": "point defect", "of": {"defect": "F on O's site"}, "method": {"name": "DD-RSH-CAM supercell at one k-point, with the atoms held where r²SCAN+rVV10 left them after a search in PBEsol, and corrected for its size", "program": "VASP 6.6.1, with our DFT code for the band gap and the permittivities, and pydefect 0.10.1 for the correction", "known_error": "Seventeen donors' levels were 0.19 eV from measured ones on average, but the six deeper than 0.1 eV were 0.4 off and the worst 1.7."}, "notes": ["Charges from +1 to −1 were calculated, in a supercell of 48 atoms whose images lie 11.5 Å apart. There, at one mean-value k-point, away from Γ, VASP relaxed ten defect structures with PBEsol, and then, with r²SCAN+rVV10, the best at each charge that the defect held. A relaxation stops, often at its first step in the second functional, once it is predicted to gain under 4 meV more in the first or 8 meV in the second, and that gain is counted. One that runs out of steps may have up to 50 meV left. The size correction (after Kumagai and Oba) uses a static permittivity of 5.5 to 13.6 by axis.", "Only the nearest neighbours are listed, so longer bonds may be left out.", "The remaining notes are on the crystal's structure and ground state.", "The gap in r²SCAN+rVV10 is typically 20 to 30% too narrow, by our tests."], "caution": "Some of these results are doubtful; see the notes after them.", "structure": {"cell": {"a": 4.132, "c": 19.421}, "sites": [["Cs", "6c", 0, 0, 0.2553], ["O", "3a", 0, 0, 0]], "relaxed_in": "r²SCAN+rVV10", "starting_structure": "a measured one from the Crystallography Open Database"}, "values": {"host_band_gap_eV": 3.43, "stable_charges": [1, 0], "transition_levels": [{"charges": "+1/0", "above_valence_band_eV": 3.38, "below_conduction_band_eV": 0.05, "kind": "shallow donor"}]}, "ground_state": {"method": "r²SCAN+rVV10", "program": "our DFT code", "energy_above_hull_meV_per_atom": 0, "magnetic_order": "none"}, "notes_on_the_results": {"notes": ["VASP then ran DD-RSH-CAM on two of the defect's structures and on the perfect cell, with the atoms held. Those are the states that were stable in r²SCAN or might become so, and the hybrid hasn't tested any other charge. The valence-band top is the perfect cell's highest level, moved by r²SCAN's step from its k-point to the true top, and the gap of 3.4 eV is DD-RSH-CAM's by our DFT code. DD-RSH-CAM's share of exact exchange falls from 100% at short range to 24% at long range, which is the inverse of the crystal's electronic permittivity, and is half way between at 0.4 Å.", "As the Fermi level rises through the gap, the defect's charge goes from +1 to 0. (+1/0) is shallow: no deeper state of its electron was found, and a hydrogen-like model with a calculated band mass of 0.37 free-electron masses binds it by roughly 0.05 eV. No negative state was found to be stable in the gap.", "Counting from the valence-band top, the study from r²SCAN+rVV10's energies, in HSE06's gap of 2.3 eV, has (+1/0) shallow, about 0.05 eV from the conduction-band bottom by a hydrogen-like model.", "At a charge of +1, it has 6 Cs at 2.91 Å, where O had 6 Cs at 2.83 Å.", "In DD-RSH-CAM some of the charge is in a band at a charge of 0, so that state is left out.", "At a charge of −1 the extra electrons spread widely from each of the search's usual starting structures that settled in PBEsol, whose conduction band lies too low. So four distorted starting structures were relaxed again at a k-point where that band lies 0.85 eV higher. None gave a settled structure with those electrons localised in the gap. A DX centre isn't ruled out.", "These further numbers aren't settled. A state at a charge of 0 isn't counted, since some of the charge is in a band. If it is counted, then by DD-RSH-CAM's own states, at +1 and 0, (+1/0) lies 0.21 eV below the conduction-band bottom. The energy of so spread an electron depends on the cell. At its one k-point, the perfect crystal's lowest empty level lies 0.54 eV above the conduction-band bottom, and the electron gains up to 0.38 eV by exchange with itself.", "A shallow level's depth isn't the hybrid's own, since the model takes its mass and permittivity from the study in r²SCAN. In our tests on nine oxides of Zn, Cd or main-group metals, DD-RSH-CAM's gap was always wider than the measured one, by 0.7 eV on average. So this gap may be too wide, and levels may lie nearer one edge or both than is given."]}, "run_times": {"this_property": ["Our DFT code, r²SCAN DFPT permittivity and Born charges with their ground state (3 atoms, 196 k-points, further k-points of its own for the field's response): 18 s on 4 vCPUs (AMD EPYC).", "Our DFT code, RPA@r²SCAN dielectric matrix at one q-point with its ground state (3 atoms, 4 k-points, 859 empty bands, 150 eV screening cutoff): 9 s on 4 vCPUs (AMD EPYC).", "Our DFT code, DD-RSH-CAM single point (3 atoms, 108 k-points): 12 s on 16 vCPUs (AMD EPYC).", "Our DFT code, DD-RSH-CAM's screened stand-in single point with band energies (3 atoms, 108 k-points, bands at 1 k-point): 13 s on 16 vCPUs (AMD EPYC).", "Our DFT code, r²SCAN single point, 2 runs (3 atoms): 4 s (108 k-points) and 6 s (500 k-points) on 4 vCPUs (AMD EPYC).", "Our DFT code, r²SCAN single point with band energies, 3 runs (3 atoms, 108 k-points): from 4 s (bands at 11 k-points) to 5 s (bands at 19 k-points) on 4 vCPUs (AMD EPYC), summing to 14 s.", "Our DFT code, HSE06 single point with band energies (3 atoms, 108 k-points, bands at 1 k-point): 6 s on 16 vCPUs (AMD EPYC).", "Our DFT code, r²SCAN single point with band energies (3 atoms, 196 k-points, bands at 4 k-points): 3 s on 4 vCPUs (AMD EPYC 9R45).", "Our DFT code, r²SCAN DFPT Γ-point phonons, permittivity and Born charges with their ground state (3 atoms, 196 k-points, further k-points of its own for the field's response): 29 s on 4 vCPUs (Intel Xeon Platinum 8488C).", "pydefect, finite-size charge corrections, 10 runs: 1 to 3 s each on 4 vCPUs, summing to 20 s.", "Its runs, timed or not, include those on the perfect crystal, and the semilocal search for the defect's structures."]}}